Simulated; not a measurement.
{"step": "CH2CHCH* + O* → CH2CHC* + OH*", "face": "Ir(211)", "about": "Part of a network of reactions for the thermal atomic layer deposition of Ir on itself. The slab was cut from the crystal at rev-vdW-DF2's lattice (a = 3.859 Å), and is 8.5 Å thick, with its lowest 50% of atoms held. It has (111) terraces three atoms wide, between (100) steps. In rev-vdW-DF2's tests of this slab with Cl, CO and an adatom, a finer k-mesh than the energies' moved an energy of adsorption by up to 0.008 eV (0.4%), a wider cell (where the site was the same) by 0.009 eV (0.5%), and more held layers by 0.02 eV (1.2%), where the percentages are of those energies' mean size.", "method": "Plane-wave PAW DFT in our DFT code. rev-vdW-DF2 made the structures and vibrations, from starts that learned potentials proposed, and r²SCAN+rVV10, optB88-vdW and RPBE are single points on those structures. optB88-vdW is close kin to rev-vdW-DF2, so their agreement shows little, and RPBE has no dispersion, so it binds large fragments too weakly. A star marks what is adsorbed. Each fragment is alone in its cell on a clean face, where a film that grows is crowded and rough. Energies are electronic, with no zero-point energy unless they say so. The slab is Ir72, with its lowest 36 atoms held, in a cell of 1.09 nm² by 25 Å, with a dipole correction. Its k-mesh is 2×2 shifted for structures and 3×3 shifted for energies, which are extrapolated from a Gaussian smearing of 0.2 eV. Each energy had a search for lower electronic states. rev-vdW-DF2's also tested for a magnet, and the other methods have spin only where it found one. Wavenumbers are with the slab held still, so by the reduced mass the stretch of a bond to one of its atoms is too low, by up to about half where that atom is much the lighter. Reactants and products are each at their lowest found, and apart, from runs that aren't among those timed here. Atoms count as bonded within 1.22 times the sum of their covalent radii plus 0.1 Å, and hollows of different stacking aren't told apart.", "search": "The learned potential PET-MAD began 18 scans and 40 guesses with the bonds half made, and refined the lowest, which it also tried at 24 other places. Another learned potential climbed from 32 copies of the lowest tops. DFT tried 2 of the lowest paths, and a lower one may exist. Moves between sites and conformers are taken to be faster than the step. One calculator jumped between all these structures, which is the likely cause of any warning on its trajectory's energy.", "known_errors": ["Against 15 barriers of small molecules on Ru, Rh, Ir and NiAl, derived from measurements (three are those of functionals that match molecular beams, one of them RPBE), the mean absolute error was 0.41 eV (46% of the mean size) in rev-vdW-DF2, 0.50 (55%) in r²SCAN+rVV10, 0.35 (39%) in optB88-vdW and 0.16 (18%) in RPBE. On average rev-vdW-DF2 put the 7 from the gas 0.56 eV (77%) too low, the 5 splittings on the surface 0.29 eV (31%) too low and the 3 recombinations 0.28 eV (22%) too high. In rev-vdW-DF2, 29 differences between them of over 0.2 eV (0.87 on average) were 58% off, and 86% had the right sign. So rev-vdW-DF2 missed our pass mark (0.2 eV and 25%, with differences under 50% off and 85% right in sign). RPBE met it. Trends between faces are barely tested. No measured case had a halogen, a precursor or a large ligand, or was on Mo or a silicide.", "A random 162 steps were searched again on PET-MAD alone, about three times as hard and from another seed. In rev-vdW-DF2 its top was over 0.1 eV lower (about 14% of a typical barrier) in 24, and that much higher in 11. Only 10 of the lower ones were converged saddles that lead to the products, and those were at most 0.5 eV lower.", "As a test of the program alone, VASP made r²SCAN+rVV10 single points on the same structures for 1099 steps of smaller fragments without spin. Its barriers differed from our DFT code's by a mean 0.004 eV (0.6% of their mean size), and by at most 0.03."], "outcome": "The top is a saddle that was converged on DFT's forces, with a negative curvature along its mode. DFT relaxations from its two sides gave the structures before and after it. Those could stop at 0.05 eV/Å, so either may be a shelf and no true minimum.", "top_above_the_reactants_eV": {"rev-vdW-DF2": 1.89, "r²SCAN+rVV10": 1.91, "optB88-vdW": 2.01, "RPBE": 2.25, "range": "0.36 eV, 18% of their mean size (0.12 eV without RPBE)"}, "reaction_energy_eV": {"rev-vdW-DF2": 0.0, "r²SCAN+rVV10": -0.09, "optB88-vdW": 0.12, "RPBE": 0.19, "range": "0.28 eV, of values near zero (0.21 eV without RPBE)", "signs": "differ"}, "rates": {"about": "By transition-state theory, at kT/h over the highest in free energy of the top and the two sides, with no tunnelling, diffusion or count of equivalent paths. Where two fragments meet, a constant is per site, and is to be multiplied by both coverages. The adsorbate's atoms vibrate harmonically on a rigid slab, with imaginary modes and those under 50 cm⁻¹ raised to that, which understates the entropy of what is loosely bound.", "°C": [200, 300, 400], "forward": {"rev-vdW-DF2_zero_point_change_to_the_top_eV": -0.14, "rev-vdW-DF2_prefactor_over_the_top_at_300_°C_per_s": "3.8e+12", "log10_rate_constant_per_s": {"rev-vdW-DF2": [-6.1, -2.8, -0.5], "r²SCAN+rVV10": [-6.3, -3.0, -0.6], "optB88-vdW": [-7.4, -3.9, -1.4], "RPBE": [-10.0, -6.0, -3.2], "range": [3.9, 3.2, 2.7], "range_without_RPBE": [1.3, 1.1, 0.9]}}, "backward": {"rev-vdW-DF2_zero_point_change_to_the_top_eV": -0.12, "rev-vdW-DF2_prefactor_over_the_top_at_300_°C_per_s": "2.1e+12", "log10_rate_constant_per_s": {"rev-vdW-DF2": [-6.5, -3.2, -0.9], "r²SCAN+rVV10": [-7.7, -4.2, -1.7], "optB88-vdW": [-6.5, -3.2, -0.9], "RPBE": [-8.3, -4.7, -2.2], "range": [1.8, 1.5, 1.3], "range_without_RPBE": [1.2, 1.0, 0.8]}}}, "in_rev-vdW-DF2": {"apart": {"CH2CHCH*": "C to 2 Ir; C to 1 Ir (×2)", "O*": "O to 2 Ir", "CH2CHC*": "C to 3 Ir; C to 1 Ir (×2)", "OH*": "O to 2 Ir"}, "along_the_path": {"before": {"eV_against_the_top_on_the_structures_mesh": -0.69, "parting_C1–H2_Å": 1.09, "forming_H2–O8_Å": 2.3, "bonded": "C to 2 Ir; C to 1 Ir (×2); O to 2 Ir"}, "top": {"eV_against_the_top_on_the_structures_mesh": 0.0, "parting_C1–H2_Å": 1.24, "forming_H2–O8_Å": 1.36, "bonded": "C to 3 Ir; C to 1 Ir (×2); O to 2 Ir"}, "after": {"eV_against_the_top_on_the_structures_mesh": -0.95, "parting_C1–H2_Å": 2.58, "forming_H2–O8_Å": 0.98, "bonded": "C to 3 Ir; C to 1 Ir (×2); O to 2 Ir"}}, "at_the_top": {"bonds_to_the_slab_Å": {"C1–Ir(s)": [2.04, 2.12, 2.2], "C3–Ir(s)": [2.15], "C5–Ir(s)": [2.14], "O8–Ir(s)": [1.97, 2.01]}, "own_bonds_Å": {"C1–H2": 1.24, "C1–C3": 1.46, "C3–H4": 1.1, "C3–C5": 1.49, "C5–H6": 1.1, "C5–H7": 1.1}, "bader_charge_e": -0.98, "bader_charges_e": {"C1": -0.48, "H2": 0.36, "C3": -0.06, "H4": 0.06, "C5": -0.1, "H6": 0.02, "H7": 0.05, "O8": -0.83}, "work_function_eV": {"clean": 5.53, "with_it": 5.21}, "d_band_centre_of_the_bonded_atoms_when_clean_eV": -2.13, "largest_move_of_a_slab_atom_Å": 0.17, "wavenumbers_cm-1": "1009i 180 227 317 367 382 438 508 544 557 623 698 846 937 1015 1054 1073 1111 1266 1287 1383 2929 3003 3015", "structure_Å": "C1 0.00 0.00 0.28; H2 -0.36 -0.96 0.99; C3 0.29 1.09 1.22; H4 0.94 0.88 2.08; C5 -0.76 2.15 1.34; H6 -0.51 2.89 2.11; H7 -1.76 1.74 1.51; O8 -1.27 -1.91 1.33; Ir(s) -1.21 0.38 -1.32; Ir(s) 0.95 -1.34 -1.18; Ir(s) 1.36 1.35 -0.62; Ir(s) -0.82 3.01 -0.62; Ir(s) -0.49 -3.23 0.08; Ir(s) -2.75 -1.39 0.08"}}, "run_times": ["a search for a fragment's poses with the learned potential PET-MAD (79 atoms): 457 s on 16 vCPUs (AMD EPYC).", "a search for a step's saddles with the learned potential PET-MAD (80 atoms): 1,283 s on 16 vCPUs (Intel Xeon).", "rev-vdW-DF2 search for a saddle and its ends in our DFT code, with the learned potential PET-MAD choosing the steps (80 atoms): 716 s on 16 vCPUs (AMD EPYC).", "rev-vdW-DF2 relaxation of a slab in our DFT code (72 atoms): 37 s on 16 vCPUs (AMD EPYC).", "rev-vdW-DF2 single point on a slab in our DFT code, with a search for lower electronic states, 3 runs (72 to 80 atoms): 23 to 373 s each on 16 vCPUs (AMD EPYC).", "r²SCAN+rVV10 single point on a slab in our DFT code, with a search for lower electronic states, 2 runs (72 to 80 atoms): 120 to 192 s each on 16 vCPUs (AMD EPYC).", "optB88-vdW single point on a slab in our DFT code, with a search for lower electronic states, 2 runs (72 to 80 atoms): 48 to 97 s each on 16 vCPUs (AMD EPYC).", "RPBE single point on a slab in our DFT code, with a search for lower electronic states, 2 runs (72 to 80 atoms): 37 to 46 s each on 16 vCPUs (AMD EPYC).", "searches for saddles and their ends with a learned potential, and not DFT (80 atoms): 16 s on one shared H100.", "rev-vdW-DF2 force constants of an adsorbate by finite differences in our DFT code, 2 runs (80 atoms): 443 to 603 s each on 16 vCPUs (AMD EPYC)."]}